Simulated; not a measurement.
{"formula": "Nb3SeI7", "space_group": "P3m1", "property": "relaxed structure and formation energy", "method": {"name": "r²SCAN+rVV10", "program": "our DFT code", "known_error": "On layered crystals in our tests, it missed measured formation enthalpies by 0.08 eV per atom and volumes by 1.9% on average. Its competing phases and elements may have used any of our builds. Put on one zero, their energies agreed within 0.13 meV per atom in nine of ten, but about one magnetic run in fifty ended in another state."}, "notes": ["A learned potential took the relaxation's first steps, and DFT finished it. No distortion of lower symmetry was looked for, except any that an order of spins or orbitals brings, so the crystal may be unstable against one.", "The values with spin–orbit coupling rest on a further run, with no atom moved. All the others leave it out. In our tests on six compounds, our DFT code and VASP differed by 0.01 eV per atom on average in the coupling's effect on the formation energy.", "The hull is built from a list of measured and predicted phases of these elements, in the same method. Most of those were relaxed by a learned potential and then loosely by DFT, which in a few left the potential's cell as it was.", "In our tests the cohesive energies of 22 transition metals missed by 0.4 eV per atom on average, and a compound carries its elements' errors in proportion.", "A label such as I1 counts that element's sites, in the structure's order.", "The formation energy is relative to bcc Nb, trigonal Se and solid I₂."], "caution": "Some of these results are doubtful; see the notes after them.", "values": {"formation_energy_eV_per_atom": -0.741, "energy_above_hull_meV_per_atom": 0, "cohesive_energy_eV_per_atom": 3.76, "band_gap_eV": 0.63, "gap_is_direct": true, "least_direct_gap_eV": 0.63, "density_g_per_cm3": 6.03, "volume_Å3_per_atom": 31.17, "magnetic_order": "none", "formation_energy_with_spin_orbit_eV_per_atom": -0.728, "band_gap_with_spin_orbit_eV": 0.56, "least_direct_gap_with_spin_orbit_eV": 0.56, "dimensions_of_bonding": 2, "is_polar": true, "nearest_neighbours_Å": {"Nb–Se": 2.53, "Nb–I": 2.74}, "neighbours": {"Nb": "1 Se at 2.53 Å, 5 I (2 at 2.74, 2 at 2.93 and 1 at 3.05 Å) and 2 Nb at 2.99 Å [NbSeI₅ octahedron, uneven bonds, angles 78 to 110°]", "Se": "3 Nb at 2.53 Å", "I1": "3 Nb at 3.05 Å", "I2": "2 Nb at 2.93 Å (105° apart)", "I3": "2 Nb at 2.74 Å (66° apart)"}, "lowest_mixture_of_other_formulas": [{"formula": "Nb3I8", "space_group": "R-3m", "share_of_atoms": 0.5, "formation_energy_eV_per_atom": -0.658, "structure_is_from": "the Materials Project"}, {"formula": "NbSeI", "space_group": "R3m", "share_of_atoms": 0.273, "formation_energy_eV_per_atom": -0.913, "structure_is_from": "the Materials Project"}, {"formula": "NbI4", "space_group": "Cmc2_1", "share_of_atoms": 0.227, "formation_energy_eV_per_atom": -0.575, "structure_is_from": "the Materials Project"}], "energy_above_that_mixture_meV_per_atom": -32}, "structure": {"cell": {"a": 7.627, "c": 6.808}, "sites": [["Nb", "3d", 0.1305, 0.8695, 0], ["Se", "1a", 0, 0, 0.2727], ["I", "1b", "1/3", "2/3", 0.7853], ["I", "3d", 0.5018, 0.4982, 0.2289], ["I", "3d", 0.8312, 0.1688, 0.7288]], "relaxed_in": "r²SCAN+rVV10", "before_relaxation": {"source": "a calculated one, made by putting other elements into a structure from the Materials Project or the Crystallography Open Database and relaxing it with the learned potential PET-OMat", "space_group": "P3m1", "cell": {"a": 7.717, "c": 7.454}, "sites": [["Nb", "3d", 0.1312, 0.8688, 0], ["Se", "1a", 0, 0, 0.25], ["I", "1b", "1/3", "2/3", 0.8046], ["I", "3d", 0.5018, 0.4982, 0.2064], ["I", "3d", 0.8345, 0.1655, 0.7482]]}}, "notes_on_the_results": {"notes": ["With a gap as narrow as this crystal's, r²SCAN+rVV10 can put the wrong valley lowest, as it does in Ge.", "Through its 1 Se and 5 I, Nb shares edges with 4 Nb.", "The strongest bonds, judged by their lengths, form layers, and the shortest contact between those is Se–I at 3.82 Å.", "Learned potentials relaxed some other structures of this formula and put them higher, and DFT didn't calculate them, so one may still be lower. The nearest is in space group P6_3mc, and is estimated to lie about 15 meV per atom higher.", "The relaxed crystal is itself among the listed phases, one built by analogy with a form of Nb₃TeI₇.", "No lower state came from starting with parallel or opposed spins.", "The band gap is direct, at Γ.", "At its size, the gap in r²SCAN+rVV10 is typically 20 to 40% too narrow, by our tests, and can be under half the real one."]}, "run_times": {"relaxation_and_ground_state": ["Our DFT code, r²SCAN+rVV10 single point, 4 runs (11 atoms): from 14 s (48 k-points) to 40 s (36 k-points, spin-polarised) on 4 vCPUs (Intel Xeon), summing to 1.8 min.", "Our DFT code, r²SCAN+rVV10 single point (11 atoms, 48 k-points, spin-polarised, light settings): 13 s on 16 vCPUs (Intel Xeon).", "Our DFT code, r²SCAN+rVV10 relaxation, 2 runs (11 atoms): 12 s (150 k-points, 2 steps) and 24 s (4×4×4 k-mesh, 7 steps) on 16 vCPUs (Intel Xeon).", "Our DFT code, r²SCAN+rVV10 single point with band energies (11 atoms, 80 k-points, bands at 51 k-points): 13 s on 16 vCPUs (Intel Xeon).", "Our DFT code, r²SCAN+rVV10 single point with band energies (11 atoms, 80 k-points, bands at 10 k-points): 22 s on 4 vCPUs (Intel Xeon).", "Our DFT code, r²SCAN+rVV10+SOC single point with band energies (11 atoms, 48 k-points, bands at 8 k-points): 27 s on 16 vCPUs (Intel Xeon).", "Together these used 32 vCPU-minutes."]}}